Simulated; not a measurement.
{"formula": "Ni8In2P", "space_group": "P4/mmm", "property": "electric field gradients and quadrupole couplings", "method": {"name": "r²SCAN", "program": "our DFT code", "known_error": "In our tests on 74 crystals, none a known magnet or with a U, 83 quadrupole couplings lay typically 10% from the measured ones, but small ones can be far off, and in four salts with nearly degenerate d orbitals Fe's Mössbauer splittings were mostly 1.6 to 3 times too large."}, "notes": ["The gradients are for atoms at rest. Vzz is the tensor's principal value of largest size. A coupling is the size of eQVzz/h, for the isotope's tabulated quadrupole moment Q (Stone, IAEA, INDC(NDS)-0833, 2021). A site's number counts its element's sites in the structure's order.", "Spin–orbit coupling is left out, which can move the gradients at and beside In. In our tests it moved some heavy elements' by next to nothing, and Bi's in Bi₂Se₃ by over half.", "The gradients are those of the magnetic state, whose order, uneven filling of the orbitals or slight distortion can give a site a gradient or an asymmetry that the structure's symmetry forbids. Where it makes a site's atoms differ, the largest is given. An NQR line leaves out the hyperfine field of that order, which would split it."], "caution": "Some of these results are doubtful; see the notes after them.", "values": {"sites": {"Ni1": {"Vzz_1e21_V_per_m2": -1.51, "asymmetry": 0.59, "isotope": "61Ni", "quadrupole_coupling_size_MHz": 5.9, "highest_NQR_line_MHz": 3.12}, "Ni2": {"Vzz_1e21_V_per_m2": -2.17, "asymmetry": 0.0, "isotope": "61Ni", "quadrupole_coupling_size_MHz": 8.52, "highest_NQR_line_MHz": 4.26}, "Ni3": {"Vzz_1e21_V_per_m2": 0.93, "asymmetry": 0.04, "isotope": "61Ni", "quadrupole_coupling_size_MHz": 3.65, "highest_NQR_line_MHz": 1.83}, "In": {"Vzz_1e21_V_per_m2": -0.81, "asymmetry": 0.0, "Vzz_axis": "along c", "isotope": "115In", "quadrupole_coupling_size_MHz": 15.2, "highest_NQR_line_MHz": 2.53}, "P": {"Vzz_1e21_V_per_m2": 1.48, "asymmetry": 0.0}}}, "structure": {"cell": {"a": 3.662, "c": 10.097}, "sites": [["Ni", "2e", 0, 0.5, 0.5], ["Ni", "2g", 0, 0, 0.3181], ["Ni", "4i", 0, 0.5, 0.1252], ["In", "2h", 0.5, 0.5, 0.3133], ["P", "1a", 0, 0, 0]], "relaxed_in": "r²SCAN", "starting_structure": "a guess, made by putting other elements into a structure that a learned potential had relaxed, and scaling its cell"}, "ground_state": {"method": "r²SCAN", "program": "our DFT code", "energy_above_hull_meV_per_atom": 31, "magnetic_order": "ferromagnetic", "kind_of_order_is_decided_in_this_method": false}, "notes_on_the_results": {"notes": ["By Löwdin's projections, In's p orbital along the axis of Vzz holds 0.91 electrons, and the two across it 0.85 each on average. These counts move charge from anions to cations, so they compare only between sites with like neighbours, and to about 0.03 electron. In our tests an imbalance of under 0.2 electron followed the gradient poorly.", "The gradient at Ni1, Ni2 and Ni3 is less sure than the known error says. In our repeats of gradients over 0.3 × 10²¹ V/m² that passed our other checks, our DFT code's and VASP's sizes differed by over a quarter at 17 of 48 sites of Ni and 12 of 44 of Ir, against 4% of all others.", "At Ni1, Ni2, Ni3 and P, a coarser mesh of k-points may change the gradient by up to a quarter, or by 0.04 × 10²¹ V/m² where it is small.", "The remaining notes are on the crystal's structure and ground state.", "The magnetic order is undecided, since the lowest states are too close to rank with confidence. DFT often gives a metal weak moments that the real one lacks, so this one's may not be real."]}, "run_times": {"this_property": ["Our DFT code, r²SCAN single point with electric field gradients, 2 runs (11 atoms, spin-polarised): 47 s (726 k-points) and 1.8 min (1,352 k-points) on 16 vCPUs (Intel Xeon).", "Our DFT code, r²SCAN single point (11 atoms, 784 k-points, spin-polarised): 68 s on 16 vCPUs (Intel Xeon).", "Together these used 59 vCPU-minutes."]}}